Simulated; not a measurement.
{"conductor": "Al (fcc)", "space_group": "Fm-3m (225)", "shape": "a free-standing wire along [111]", "atoms_in_the_bare_cut's_repeat": "Al12", "nominal_diameter_nm_at_r²SCAN's_lattice": 0.59, "series": ["The wires of Al (fcc) along [111]"], "about": "The ballistic conductance counts the channels that are open along the current, with the atoms at rest. It's the most that this perfect periodic structure could pass, with ideal contacts, and isn't a resistivity: a real line conducts far less once it's longer than a mean free path, and roughness can scatter its surface's states most.", "method": "Plane-wave PAW DFT in VASP, in r²SCAN, PBEsol and RPBE, at 450 eV, with the datasets Al, about 11 Å of vacuum and no dipole correction. The structure is r²SCAN's, and in PBEsol and RPBE it's scaled evenly to that method's own bulk volume, without being relaxed again. The self-consistent run, which gives the work function, has a Gaussian smearing of 0.06 eV, and k-points that span 60 Å or more. In its fixed potential we took the bands and their slopes at 40 k-points in r²SCAN, on a mesh that is 4 times as fine near the Fermi level. Our own script then continued each level linearly across its cell of that mesh, found the chemical potential at 300 K, and averaged the number of open channels over the electrons' energies. The bulk's values are calculated likewise, along the same direction. The nominal diameter and cross-section are those of a cylinder that holds the conductor's atoms at the bulk's mean volume for an atom. The excess energy is at 0 K, over as much of the bulk crystal as its atoms make. 1 fΩ m² is 10⁻¹⁵ Ω m², and one quantum is 77.5 µS.", "structure_found_by": "Of the round cuts of about this diameter through the crystal, we took the one that breaks the fewest bonds for its girth, by a count of bonds and not by DFT. It keeps r²SCAN's bulk lattice along its axis, in the shortest repeat. PBEsol relaxed all its atoms, both as cut and from a shaken start with no symmetry. The shaken one ended no lower, to within 5 meV, so r²SCAN then relaxed the other. Longer repeats and other packings weren't searched, so it needn't be the lowest form, and a real wire might reconstruct or break up. r²SCAN's relaxation has 0.1 eV of smearing, and k-points that span 40 Å or more. With those it also tried a start with parallel moments and one with mixed signs. No moment of 0.1 μB stayed that lowers the cell by 3 meV, so the final runs start with no spin. r²SCAN was also searched again with its final run's settings, from parallel and mixed moments, and the lowest settled state is taken if it's over 3 meV lower, in that method alone and with no further relaxation.", "tests": "Our sums gave free electrons' exact conductance within 1% in one, two and three dimensions, but they can miscount at a node or a small gap, usually upwards, unless the mesh there is very fine. Several metals' bulk conductances are within about 1% of those that a second code, our DFT code, gave by another method, and CoSi's and CuAl2's within 3%. A finer mesh moved most tested bulks' by at most about 1%. In six wires, of Cu, Ru, Mo, NiAl, CoSi and NbAs, a cutoff of 600 eV, 5 Å more vacuum or denser k-points in the self-consistent run moved r²SCAN's conductance by at most 1.3%, its excess energy by 0.2% and its work function by 0.09 eV (2%). Two other settings matter more. ", "lab_check": "The conductance hasn't been checked against measurements. The work functions missed our check, on 24 clean faces of ten elements, in films of 1.5 nm or more, against Derry, Kern and Worth's recommended values (as arXiv:1902.07811 quotes them). On average r²SCAN's were 0.28 eV (5.9%) off, PBEsol's 0.20 eV (4.2%) and RPBE's 0.41 eV (8.7%), mostly too low, where our mark was 5%. Their changes between faces were 38 to 43% off, against a mark of 35%, though about 89% had the right sign.", "doubts": ["Some of these results are doubtful; see the notes after them."], "results": {"r²SCAN": {"ballistic_conductance_along": {"[111]": {"in_quanta_of_2e2_over_h": 0.0023, "per_area_of_the_cross_section_per_fOhm_m2": 0.0006, "the_bulk's_per_fOhm_m2": 1.41, "over_the_bulk's": 0.0005, "quanta_with_the_chemical_potential_shifted_by_eV": {"-0.2": 0.783, "-0.1": 0.0377, "+0.1": 0.0677, "+0.2": 1.31}, "conductivity_over_the_bulk's_if_all_states_had_one_lifetime": 0.0001}}, "gap_eV": 0.37, "density_of_states_at_the_chemical_potential_per_eV_and_atom_of_the_conductor": 0.0015, "the_bulk's_density_of_states": 0.375, "work_function_eV": 4.17, "excess_energy_eV_per_atom": 0.76, "excess_energy_per_nominal_surface_J_m2": 1.14}, "PBEsol": {"lengths_scaled_by": 1.0072, "ballistic_conductance_along": {"[111]": {"in_quanta_of_2e2_over_h": 0.006, "per_area_of_the_cross_section_per_fOhm_m2": 0.0017, "the_bulk's_per_fOhm_m2": 1.48, "over_the_bulk's": 0.0011, "quanta_with_the_chemical_potential_shifted_by_eV": {"-0.2": 0.969, "-0.1": 0.0931, "+0.1": 0.172, "+0.2": 1.75}, "conductivity_over_the_bulk's_if_all_states_had_one_lifetime": 0.0002}}, "gap_eV": 0.32, "density_of_states_at_the_chemical_potential_per_eV_and_atom_of_the_conductor": 0.0048, "the_bulk's_density_of_states": 0.405, "work_function_eV": 4.12, "excess_energy_eV_per_atom": 0.811, "excess_energy_per_nominal_surface_J_m2": 1.2}, "RPBE": {"lengths_scaled_by": 1.0187, "ballistic_conductance_along": {"[111]": {"in_quanta_of_2e2_over_h": 0.0081, "per_area_of_the_cross_section_per_fOhm_m2": 0.0022, "the_bulk's_per_fOhm_m2": 1.46, "over_the_bulk's": 0.0015, "quanta_with_the_chemical_potential_shifted_by_eV": {"-0.2": 0.974, "-0.1": 0.12, "+0.1": 0.232, "+0.2": 2.02}, "conductivity_over_the_bulk's_if_all_states_had_one_lifetime": 0.0002}}, "gap_eV": 0.32, "density_of_states_at_the_chemical_potential_per_eV_and_atom_of_the_conductor": 0.007, "the_bulk's_density_of_states": 0.411, "work_function_eV": 4.05, "excess_energy_eV_per_atom": 0.633, "excess_energy_per_nominal_surface_J_m2": 0.91}}, "agreement_on_the_conductance_per_area": {"[111]": {"range_across_methods_as_percent_of_their_mean": 104, "it_is": "below the bulk's in every method"}}, "inside_the_wire": {"about": "In r²SCAN.", "a_bond_joins_atoms_of_the_ideal_cut_within_A": 3.38, "percent_of_the_bulk's_bonds_lost": 46, "mean_change_in_a_bond's_length_percent": 3.6, "widest_distance_across_between_nuclei_A": 5.3, "percent_of_atoms_that_lost_a_bond": 100}, "structure_in_r²SCAN": {"repeat_A": [[6.908, 0.0, 0.0]], "currents'_directions": {"[111]": [1.0, 0.0, 0.0]}, "atoms_A": [["Al", -0.748, 2.98, 6.466], ["Al", 4.972, 4.554, 8.556], ["Al", 3.224, 5.376, 6.745], ["Al", 1.331, 1.939, 7.6], ["Al", 4.418, 3.926, 4.714], ["Al", 1.933, 3.443, 5.301], ["Al", 3.685, 2.619, 7.111], ["Al", 0.751, 5.011, 7.381], ["Al", -0.045, 4.815, 4.403], ["Al", 0.046, 3.196, 9.453], ["Al", 5.577, 6.061, 6.265], ["Al", 2.488, 4.078, 9.143]]}, "notes_on_the_results": {"doubts": ["An atom moved by 1.5 Å from the ideal cut, so this has partly rebuilt itself, and may no longer have the named faces or the crystal's packing.", "In r²SCAN, PBEsol and RPBE it has a gap, so only thermal carriers conduct, and their number is very unsure, as these functionals usually underestimate gaps. The work function is then counted from within that gap."]}, "run_times": ["r²SCAN relaxation of a bulk crystal, in VASP, 2 runs (1 atoms): 12 to 28 s each on 16 vCPUs (AMD EPYC).", "r²SCAN bands of a bulk crystal, in VASP (1 atoms): 173 s on 16 vCPUs (AMD EPYC).", "PBEsol relaxation of a bulk crystal, in VASP, 2 runs (1 atoms): 6 to 7 s each on 16 vCPUs (AMD EPYC).", "PBEsol bands of a bulk crystal, in VASP (1 atoms): 65 s on 16 vCPUs (AMD EPYC).", "RPBE relaxation of a bulk crystal, in VASP, 2 runs (1 atoms): 6 to 8 s each on 16 vCPUs (AMD EPYC).", "RPBE bands of a bulk crystal, in VASP (1 atoms): 56 s on 16 vCPUs (AMD EPYC).", "PBEsol relaxation of a wire, in VASP, which ended unfinished, 3 runs (12 atoms): 117 to 248 s each on 32 vCPUs (AMD EPYC, Intel Xeon).", "PBEsol relaxation of a wire, in VASP, 2 runs (12 atoms): 15 to 39 s each on 32 vCPUs (AMD EPYC).", "r²SCAN relaxation of a wire, in VASP, which ended unfinished (12 atoms): 366 s on 32 vCPUs (AMD EPYC).", "r²SCAN relaxation of a wire, in VASP (12 atoms): 298 s on 32 vCPUs (AMD EPYC).", "r²SCAN single point of a wire, in VASP, 4 runs (12 atoms): 80 to 127 s each on 32 vCPUs (AMD EPYC, Intel Xeon).", "r²SCAN bands of a wire, in VASP (12 atoms): 278 s on 32 vCPUs (AMD EPYC).", "r²SCAN single point of a bulk crystal, in VASP (1 atoms): 54 s on 16 vCPUs (AMD EPYC).", "PBEsol bands of a wire, in VASP (12 atoms): 97 s on 32 vCPUs (AMD EPYC).", "PBEsol single point of a bulk crystal, in VASP (1 atoms): 13 s on 16 vCPUs (AMD EPYC).", "RPBE bands of a wire, in VASP (12 atoms): 261 s on 32 vCPUs (Intel Xeon).", "RPBE single point of a bulk crystal, in VASP (1 atoms): 50 s on 16 vCPUs (AMD EPYC)."]}